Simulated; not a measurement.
{"material": "Cu on InP(110)", "family": "semiconductors under one contact", "design": {"semiconductor": "InP", "face": "(110)", "contact": "Cu"}, "name": "Cu on InP(110)", "semiconductor": "InP", "semiconductor_face": "(110)", "contact": "Cu", "contact_structure": "fcc", "contact_space_group": "Fm-3m", "spin": "none, so any magnetic order is left out", "terminating_element": null, "segregated_element": null, "method": "Periodic cells of alternating semiconductor and contact, each with two interfaces and its own orientation of the contact, which takes the strain. The learned potential PET-MAD chose each cell's endings and arrangement. Our DFT code then relaxed all but the semiconductor's middle in r²SCAN (PAW, 480 eV). A barrier joins r²SCAN's Fermi level to the bulk's HSE06 band edges through the electrostatic potential in that middle, with spin–orbit coupling in the valence edge. It and the interface energy are means of the cell's two interfaces. The interface energy is against the bulk semiconductor and the strained contact, whose strain energy is the learned potential's, at the chemical potentials given, which are in the middle of any range that is left free, and against the pure element for any added atoms. That with no reservoir has each cell at the potentials that favour it least, of those that the two crystals allow. A relaxation has settled once its forces are under 0.12 eV/Å and the next step promises under 0.03 eV, or once they are under 0.35 eV/Å and two steps have gained under 0.03 eV.", "check_against_measurements": {"summary": "The calculated electron barriers were compared with 84 published values, for cleanly laid metals and a few silicides on 16 semiconductors, and their difference between two semiconductors under one contact was 0.42 eV off (root mean square), or 0.38 eV without two partly finished cases. Diamond, SiC, GaN and ZnO were then set aside, as their barriers had been 0.6 to 1.2 eV off in separate checks of changing the contact, and on the other eleven it was 0.30 eV off, against 0.58 eV for predicting none, with barriers that were 0.16 eV too low on average, and nearly 0.4 eV on ZnS, ZnTe and CdTe. The difference between two contacts on one III–V crystal was worse than predicting none, and so was that between two nitrides or other such compounds on Si or Ge. On Ge, counting a later comparison, six of the seven contacts that were calculated under 0.35 eV measure 0.49 to 0.60. The ordered alloys, InAs, GaSb, AlSb, AlP, BP, BAs, BeTe, CdSe, the polar faces of CdS, compound contacts on any of these but Si and Ge, hole barriers, interface energies and the effect of changing the face are unchecked.", "properties": {"electron barrier": {"bar": "missed, with an error in a change of 0.42 eV, against a bar of 0.40 and 1.50 for predicting no change, once two partly finished cases are counted", "least_change_taken_as_resolved": "0.45 eV"}}, "failed": {"a barrier's change between two contacts on one III–V crystal": "an error in a change of 0.22 eV, against a bar of 0.40 and 0.17 for predicting no change", "a barrier's change between two nitrides or other such compounds on Si or Ge": "an error in a change of 0.36 eV, against a bar of 0.40 and 0.26 for predicting no change"}}, "notes": ["every interface is clean and at 0 K; the search lets the outer 3 to 4 Å of each crystal mix, which for a reactive metal can take up most or all of the contact, as that may be only 11 Å thick", "the search is short and can miss the lowest arrangement, and the barriers have no image lowering or band bending", "the k-mesh is shifted to leave out the zone's centre, so states at a band's very edge aren't sampled; a negative barrier means that the Fermi level lies in the band, and its size is rough", "VASP supplied the band edges' small steps from the k-mesh to the true extrema, and the spin–orbit shift"], "caution": "Some of these results are doubtful; see the notes after them.", "electron_barrier_eV": 0.26, "hole_barrier_eV": 1.07, "hse06_band_gap_eV": 1.34, "interface_energy_J_per_m2": 1.02, "interface_energy_with_no_reservoir_J_per_m2": 1.05, "values_are": "means over the cells", "cells_without_a_result": 0, "barrier_standard_error_eV": 0.07, "barrier_standard_error_is": "from the 0.14 eV by which such a contact's cells usually scatter", "chemical_potentials_against_the_elements_eV": {"In": -0.38, "P": -0.38, "Cu": 0.0}, "cells": [{"contact_face": "(110)", "contact_strains_percent": [1.1, 1.1], "area_angstrom2": 73.9, "formula": "Cu77In39P39", "electron_barrier_eV": 0.25, "hole_barrier_eV": 1.09, "interface_energy_J_per_m2": 1.02, "rough_electron_barriers_at_the_semiconductors_upper_and_lower_faces_from_the_field_in_its_middle_eV": [0.19, 0.31], "k_mesh": [4, 4, 1], "largest_force_eV_per_angstrom": 0.04, "relaxation_settled": true, "thickest_mixed_layer_angstrom": 0.3, "contact_atoms": 77, "contact_atoms_over_3.6_angstrom_from_the_semiconductors": 44, "structure_from_the_learned_potential": {"lattice_angstrom": [[4.174, 5.904, 0.0], [-8.349, 5.904, 0.0], [0.203, 1.698, 38.968]], "species": ["Cu", "Cu", "Cu", "Cu", "Cu", "Cu", "Cu", "Cu", "Cu", "Cu", "Cu", "Cu", "Cu", "Cu", "Cu", "Cu", "Cu", "Cu", "Cu", "Cu", "Cu", "Cu", "Cu", "In", "P", "Cu", "P", "In", "In", "P", "P", "In", "In", "In", "P", "P", "In", "P", "P", "P", "In", "In", "P", "In", "In", "P", "In", "P", "In", "In", "In", "P", "P", "P", "In", "In", "In", "P", "P", "P", "In", "In", "In", "P", "P", "P", "In", "In", "In", "P", "P", "P", "In", "In", "In", "P", "P", "P", "In", "In", "In", "P", "P", "P", "In", "In", "P", "P", "In", "P", "P", "In", "P", "In", "P", "In", "In", "P", "In", "P", "In", "P", "Cu", "Cu", "Cu", "Cu", "Cu", "Cu", "Cu", "Cu", "Cu", "Cu", "Cu", "Cu", "Cu", "Cu", "Cu", "Cu", "Cu", "Cu", "Cu", "Cu", "Cu", "Cu", "Cu", "Cu", "Cu", "Cu", "Cu", "Cu", "Cu", "Cu", "Cu", "Cu", "Cu", "Cu", "Cu", "Cu", "Cu", "Cu", "Cu", "Cu", "Cu", "Cu", "Cu", "Cu", "Cu", "Cu", "Cu", "Cu", "Cu", "Cu", "Cu", "Cu", "Cu"], "cartesian_positions_angstrom": [[-2.157, 6.865, -17.671], [-4.254, 3.925, -17.636], [-0.062, 5.404, -17.679], [-0.059, 0.98, -17.657], [-2.157, 2.473, -17.67], [-4.257, 8.311, -17.579], [-6.358, 5.4, -17.568], [1.992, 3.936, -17.562], [-2.135, 4.633, -16.487], [2.044, 6.222, -16.476], [-4.306, 6.116, -16.377], [-4.216, 10.456, -16.386], [-2.118, 9.056, -16.346], [-0.065, 7.641, -16.386], [-6.373, 7.644, -16.299], [-0.107, 3.116, -16.276], [-2.185, 6.819, -15.235], [0.008, 5.508, -15.263], [-0.063, 0.706, -15.151], [-4.144, 3.816, -15.102], [-4.311, 8.283, -14.964], [2.155, 4.299, -14.913], [-6.222, 5.379, -14.908], [-2.297, 1.968, -14.315], [-3.964, 5.848, -14.027], [-1.998, 4.62, -14.015], [-4.073, 10.477, -13.849], [-6.758, 7.997, -13.642], [-1.922, 8.822, -13.561], [0.146, 4.285, -13.424], [2.118, 7.384, -11.664], [4.066, 5.744, -11.479], [-4.087, 6.101, -11.433], [0.091, 5.89, -11.421], [-1.937, 7.496, -11.383], [-6.349, 7.231, -11.297], [-2.064, 2.92, -9.508], [-4.092, 4.475, -9.452], [-4.219, 10.259, -9.36], [-0.016, 4.428, -9.345], [-2.03, 8.954, -9.326], [2.023, 2.925, -9.319], [2.085, 7.402, -7.355], [4.146, 5.9, -7.302], [-4.138, 5.908, -7.307], [-2.066, 7.404, -7.302], [0.006, 5.92, -7.28], [-6.263, 7.332, -7.271], [-2.087, 8.855, -5.218], [-6.262, 8.855, -5.218], [-2.087, 2.952, -5.218], [-4.174, 4.428, -5.218], [-4.174, 10.331, -5.218], [0.0, 4.428, -5.218], [-4.174, 5.904, -3.131], [-4.174, 11.807, -3.131], [0.0, 5.904, -3.131], [-2.087, 7.38, -3.131], [-6.262, 7.38, -3.131], [2.087, 7.38, -3.131], [-2.087, 8.855, -1.044], [-6.262, 8.855, -1.044], [-2.087, 2.952, -1.044], [-4.174, 4.428, -1.044], [-4.174, 10.331, -1.044], [0.0, 4.428, -1.044], [-4.174, 5.904, 1.044], [-8.349, 5.904, 1.044], [0.0, 5.904, 1.044], [-2.087, 7.38, 1.044], [-6.262, 7.38, 1.044], [2.087, 7.38, 1.044], [-2.087, 8.855, 3.131], [-6.262, 8.855, 3.131], [-2.087, 2.952, 3.131], [-4.174, 4.428, 3.131], [-4.174, 10.331, 3.131], [0.0, 4.428, 3.131], [-4.174, 5.904, 5.218], [-8.349, 5.904, 5.218], [0.0, 5.904, 5.218], [-2.087, 7.38, 5.218], [-6.262, 7.38, 5.218], [2.087, 7.38, 5.218], [-2.052, 8.935, 7.19], [2.029, 2.995, 7.248], [-4.186, 10.308, 7.29], [-4.136, 4.442, 7.319], [-2.076, 2.909, 7.369], [-0.029, 4.449, 7.398], [-1.952, 7.319, 9.121], [-4.194, 6.108, 9.232], [-6.356, 7.445, 9.318], [-4.186, 11.749, 9.384], [2.083, 7.314, 9.514], [0.041, 5.751, 9.659], [-1.919, 8.628, 11.218], [-4.135, 10.192, 11.514], [-6.405, 8.564, 11.639], [-3.997, 5.541, 11.706], [-1.977, 1.984, 12.048], [0.07, 5.009, 12.363], [-6.114, 4.981, 12.615], [-1.957, 6.272, 12.577], [-4.035, 7.751, 12.704], [0.13, 0.441, 12.638], [-4.058, 3.476, 12.678], [0.177, 2.779, 13.568], [2.105, 5.512, 13.606], [0.117, 7.076, 13.657], [-1.9, 4.136, 13.734], [-4.044, 10.036, 13.867], [-6.167, 7.144, 13.905], [-1.932, 8.537, 13.914], [-4.071, 5.633, 14.02], [-1.945, 1.908, 14.908], [0.13, 4.885, 15.014], [2.231, 3.414, 15.083], [0.094, 0.461, 15.079], [-6.149, 4.882, 15.156], [-4.014, 3.377, 15.128], [-1.956, 6.357, 15.126], [-4.048, 7.858, 15.186], [-4.055, 10.066, 16.357], [-6.146, 7.094, 16.382], [2.21, 5.624, 16.237], [0.126, 2.674, 16.217], [0.146, 7.088, 16.259], [-1.947, 4.131, 16.272], [-1.948, 8.583, 16.378], [-4.05, 5.612, 16.411], [2.207, 3.414, 17.591], [0.111, 0.466, 17.593], [0.134, 4.882, 17.538], [-1.95, 1.924, 17.49], [-1.951, 6.358, 17.58], [-4.033, 3.398, 17.602], [-4.052, 7.841, 17.649], [-6.145, 4.89, 17.642], [0.132, 2.677, 18.789], [2.204, 5.62, 18.819], [-1.945, 4.142, 18.788], [0.138, 7.09, 18.786], [-4.056, 5.619, 18.863], [-1.956, 8.581, 18.845], [-6.15, 7.106, 18.883], [-4.059, 10.057, 18.861], [-1.952, 1.934, 20.017], [0.138, 4.888, 20.101], [-4.034, 3.41, 20.083], [-1.956, 6.36, 20.039], [-6.154, 4.892, 20.129], [-4.058, 7.833, 20.123], [0.105, 0.451, 20.114], [2.22, 3.421, 20.122]]}, "structure_relaxed_in_r2scan": {"lattice_angstrom": [[4.174, 5.904, 0.0], [-8.349, 5.904, 0.0], [0.211, 1.707, 39.011]], "species": ["Cu", "Cu", "Cu", "Cu", "Cu", "Cu", "Cu", "Cu", "Cu", "Cu", "Cu", "Cu", "Cu", "Cu", "Cu", "Cu", "Cu", "Cu", "Cu", "Cu", "Cu", "Cu", "Cu", "In", "P", "Cu", "P", "In", "In", "P", "P", "In", "In", "In", "P", "P", "In", "P", "P", "P", "In", "In", "P", "In", "In", "P", "In", "P", "In", "In", "In", "P", "P", "P", "In", "In", "In", "P", "P", "P", "In", "In", "In", "P", "P", "P", "In", "In", "In", "P", "P", "P", "In", "In", "In", "P", "P", "P", "In", "In", "In", "P", "P", "P", "In", "In", "P", "P", "In", "P", "P", "In", "P", "In", "P", "In", "In", "P", "In", "P", "In", "P", "Cu", "Cu", "Cu", "Cu", "Cu", "Cu", "Cu", "Cu", "Cu", "Cu", "Cu", "Cu", "Cu", "Cu", "Cu", "Cu", "Cu", "Cu", "Cu", "Cu", "Cu", "Cu", "Cu", "Cu", "Cu", "Cu", "Cu", "Cu", "Cu", "Cu", "Cu", "Cu", "Cu", "Cu", "Cu", "Cu", "Cu", "Cu", "Cu", "Cu", "Cu", "Cu", "Cu", "Cu", "Cu", "Cu", "Cu", "Cu", "Cu", "Cu", "Cu", "Cu", "Cu"], "cartesian_positions_angstrom": [[-2.157, 6.857, -17.691], [-4.252, 3.922, -17.654], [-0.065, 5.394, -17.675], [-0.058, 0.958, -17.665], [-2.16, 2.466, -17.672], [-4.263, 8.298, -17.592], [-6.359, 5.388, -17.582], [1.988, 3.93, -17.563], [-2.13, 4.624, -16.483], [2.043, 6.21, -16.462], [-4.301, 6.115, -16.398], [-4.215, 10.446, -16.412], [-2.132, 9.05, -16.366], [-0.072, 7.634, -16.383], [-6.376, 7.626, -16.306], [-0.103, 3.087, -16.27], [-2.191, 6.816, -15.253], [0.003, 5.489, -15.267], [-0.072, 0.663, -15.142], [-4.151, 3.826, -15.124], [-4.336, 8.289, -14.974], [2.198, 4.32, -14.893], [-6.221, 5.376, -14.931], [-2.252, 2.024, -14.35], [-3.988, 5.867, -14.04], [-2.033, 4.654, -14.004], [-4.039, 10.461, -13.82], [-6.821, 8.017, -13.658], [-1.917, 8.807, -13.57], [0.109, 4.288, -13.413], [2.123, 7.395, -11.67], [4.064, 5.739, -11.474], [-4.096, 6.119, -11.442], [0.101, 5.903, -11.42], [-1.94, 7.49, -11.378], [-6.358, 7.247, -11.308], [-2.071, 2.918, -9.524], [-4.099, 4.484, -9.453], [-4.216, 10.261, -9.345], [-0.016, 4.429, -9.348], [-2.028, 8.953, -9.328], [2.025, 2.927, -9.326], [2.084, 7.41, -7.353], [4.145, 5.902, -7.307], [-4.136, 5.909, -7.318], [-2.062, 7.407, -7.296], [0.01, 5.918, -7.288], [-6.263, 7.337, -7.269], [-2.087, 8.855, -5.218], [-6.262, 8.855, -5.218], [-2.087, 2.952, -5.218], [-4.174, 4.428, -5.218], [-4.174, 10.331, -5.218], [0.0, 4.428, -5.218], [-4.174, 5.904, -3.131], [-4.174, 11.807, -3.131], [0.0, 5.904, -3.131], [-2.087, 7.38, -3.131], [-6.262, 7.38, -3.131], [2.087, 7.38, -3.131], [-2.087, 8.855, -1.044], [-6.262, 8.855, -1.044], [-2.087, 2.952, -1.044], [-4.174, 4.428, -1.044], [-4.174, 10.331, -1.044], [0.0, 4.428, -1.044], [-4.174, 5.904, 1.044], [-8.349, 5.904, 1.044], [0.0, 5.904, 1.044], [-2.087, 7.38, 1.044], [-6.262, 7.38, 1.044], [2.087, 7.38, 1.044], [-2.087, 8.855, 3.131], [-6.262, 8.855, 3.131], [-2.087, 2.952, 3.131], [-4.174, 4.428, 3.131], [-4.174, 10.331, 3.131], [0.0, 4.428, 3.131], [-4.174, 5.904, 5.218], [-8.349, 5.904, 5.218], [0.0, 5.904, 5.218], [-2.087, 7.38, 5.218], [-6.262, 7.38, 5.218], [2.087, 7.38, 5.218], [-2.051, 8.932, 7.198], [2.041, 2.997, 7.25], [-4.179, 10.318, 7.281], [-4.138, 4.445, 7.305], [-2.077, 2.912, 7.373], [-0.024, 4.449, 7.373], [-1.947, 7.304, 9.113], [-4.196, 6.113, 9.224], [-6.34, 7.466, 9.322], [-4.178, 11.777, 9.374], [2.092, 7.341, 9.508], [0.069, 5.74, 9.645], [-1.918, 8.615, 11.213], [-4.087, 10.226, 11.492], [-6.411, 8.609, 11.658], [-4.021, 5.53, 11.697], [-1.966, 1.989, 12.053], [0.061, 5.001, 12.332], [-6.12, 4.981, 12.605], [-1.983, 6.24, 12.575], [-4.047, 7.725, 12.691], [0.125, 0.445, 12.65], [-4.058, 3.472, 12.667], [0.191, 2.767, 13.617], [2.096, 5.52, 13.627], [0.093, 7.071, 13.662], [-1.9, 4.124, 13.77], [-4.057, 10.018, 13.857], [-6.155, 7.14, 13.901], [-1.948, 8.527, 13.904], [-4.07, 5.625, 14.018], [-1.953, 1.898, 14.94], [0.123, 4.88, 15.032], [2.226, 3.414, 15.085], [0.092, 0.457, 15.082], [-6.153, 4.879, 15.152], [-4.016, 3.37, 15.123], [-1.957, 6.341, 15.137], [-4.046, 7.861, 15.178], [-4.06, 10.07, 16.363], [-6.156, 7.089, 16.38], [2.209, 5.618, 16.248], [0.123, 2.675, 16.227], [0.143, 7.079, 16.272], [-1.953, 4.121, 16.292], [-1.945, 8.58, 16.376], [-4.049, 5.619, 16.414], [2.2, 3.411, 17.608], [0.105, 0.475, 17.607], [0.133, 4.878, 17.564], [-1.952, 1.917, 17.519], [-1.947, 6.355, 17.604], [-4.029, 3.392, 17.613], [-4.049, 7.843, 17.646], [-6.137, 4.884, 17.652], [0.123, 2.677, 18.819], [2.201, 5.618, 18.845], [-1.941, 4.141, 18.817], [0.14, 7.093, 18.821], [-4.054, 5.614, 18.877], [-1.951, 8.572, 18.855], [-6.146, 7.104, 18.886], [-4.059, 10.057, 18.867], [-1.952, 1.935, 20.062], [0.142, 4.888, 20.147], [-4.03, 3.411, 20.112], [-1.95, 6.356, 20.079], [-6.154, 4.887, 20.14], [-4.057, 7.837, 20.126], [0.114, 0.441, 20.13], [2.224, 3.421, 20.146]]}}, {"contact_face": "(311)", "contact_strains_percent": [5.0, -5.1], "area_angstrom2": 73.9, "formula": "Cu83In33P36", "electron_barrier_eV": 0.31, "hole_barrier_eV": 1.02, "interface_energy_J_per_m2": 0.87, "rough_electron_barriers_at_the_semiconductors_upper_and_lower_faces_from_the_field_in_its_middle_eV": [0.24, 0.38], "k_mesh": [4, 4, 1], "largest_force_eV_per_angstrom": 0.026, "relaxation_settled": true, "thickest_mixed_layer_angstrom": 1.7, "contact_atoms": 83, "contact_atoms_over_3.6_angstrom_from_the_semiconductors": 47, "structure_from_the_learned_potential": {"lattice_angstrom": [[4.174, 5.904, 0.0], [-8.349, 5.904, 0.0], [2.177, 1.441, 36.444]], "species": ["Cu", "Cu", "Cu", "Cu", "Cu", "Cu", "Cu", "Cu", "Cu", "Cu", "Cu", "Cu", "Cu", "Cu", "Cu", "Cu", "Cu", "Cu", "Cu", "Cu", "Cu", "Cu", "Cu", "Cu", "Cu", "Cu", "Cu", "Cu", "P", "P", "P", "Cu", "P", "P", "P", "In", "In", "In", "In", "In", "In", "P", "P", "P", "In", "In", "In", "P", "P", "P", "In", "In", "In", "P", "P", "P", "In", "In", "In", "P", "P", "P", "In", "In", "In", "P", "P", "P", "In", "In", "In", "P", "P", "P", "In", "In", "In", "P", "P", "P", "P", "In", "In", "P", "In", "P", "P", "In", "In", "In", "P", "P", "Cu", "P", "P", "P", "In", "In", "In", "Cu", "Cu", "Cu", "Cu", "Cu", "Cu", "Cu", "Cu", "Cu", "Cu", "Cu", "Cu", "Cu", "Cu", "Cu", "Cu", "Cu", "Cu", "Cu", "Cu", "Cu", "Cu", "Cu", "Cu", "Cu", "Cu", "Cu", "Cu", "Cu", "Cu", "Cu", "Cu", "Cu", "Cu", "Cu", "Cu", "Cu", "Cu", "Cu", "Cu", "Cu", "Cu", "Cu", "Cu", "Cu", "Cu", "Cu", "Cu", "Cu", "Cu", "Cu", "Cu", "Cu"], "cartesian_positions_angstrom": [[-1.432, 1.929, -15.217], [-5.602, 8.703, -15.205], [-1.469, 9.563, -15.18], [-1.497, 4.476, -15.179], [-1.458, 7.005, -15.167], [-5.613, 6.169, -15.176], [2.705, 5.3, -15.181], [0.505, 3.069, -14.112], [0.484, 8.086, -14.096], [-7.866, 6.386, -14.075], [0.41, 5.527, -14.072], [-3.752, 4.686, -14.025], [-3.705, 9.8, -14.015], [-3.693, 7.232, -13.996], [2.387, 6.568, -13.092], [-1.722, 3.293, -13.072], [-5.925, 7.627, -13.066], [-1.717, 8.5, -13.037], [-1.854, 5.771, -12.967], [2.421, 4.142, -12.947], [-5.932, 5.065, -12.921], [0.128, 1.915, -11.943], [0.11, 4.444, -11.85], [0.032, 6.934, -11.848], [-3.968, 8.659, -11.814], [-3.868, 3.592, -11.779], [-4.012, 11.169, -11.706], [-4.148, 6.068, -11.444], [-2.132, 1.944, -11.265], [-2.183, 7.232, -11.223], [-6.401, 6.664, -11.116], [2.034, 5.544, -10.746], [-4.353, 10.255, -9.604], [-4.169, 4.61, -9.573], [0.22, 4.498, -9.5], [-6.305, 8.588, -9.318], [-2.051, 8.981, -9.314], [-2.023, 3.274, -9.109], [-4.218, 11.698, -7.394], [0.051, 5.935, -7.339], [-4.157, 5.911, -7.324], [-2.067, 7.39, -7.3], [-2.038, 1.498, -7.282], [-6.302, 7.252, -7.195], [-2.087, 8.855, -5.218], [-6.262, 8.855, -5.218], [-2.087, 2.952, -5.218], [-4.174, 4.428, -5.218], [-4.174, 10.331, -5.218], [0.0, 4.428, -5.218], [-4.174, 5.904, -3.131], [-4.174, 11.807, -3.131], [0.0, 5.904, -3.131], [-2.087, 7.38, -3.131], [-6.262, 7.38, -3.131], [2.087, 7.38, -3.131], [-2.087, 8.855, -1.044], [-6.262, 8.855, -1.044], [-2.087, 2.952, -1.044], [-4.174, 4.428, -1.044], [-4.174, 10.331, -1.044], [0.0, 4.428, -1.044], [-4.174, 5.904, 1.044], [-8.349, 5.904, 1.044], [0.0, 5.904, 1.044], [-2.087, 7.38, 1.044], [-6.262, 7.38, 1.044], [2.087, 7.38, 1.044], [-2.087, 8.855, 3.131], [-6.262, 8.855, 3.131], [-2.087, 2.952, 3.131], [-4.174, 4.428, 3.131], [-4.174, 10.331, 3.131], [0.0, 4.428, 3.131], [-4.174, 5.904, 5.218], [-8.349, 5.904, 5.218], [0.0, 5.904, 5.218], [-2.087, 7.38, 5.218], [-6.262, 7.38, 5.218], [2.087, 7.38, 5.218], [-0.015, 4.342, 7.239], [-6.231, 8.886, 7.271], [-2.09, 8.845, 7.3], [-4.203, 4.439, 7.32], [-2.142, 2.936, 7.332], [-4.148, 10.355, 7.336], [-2.062, 7.214, 9.299], [0.03, 5.739, 9.326], [-0.0, 0.108, 9.355], [-4.308, 5.968, 9.367], [-6.286, 7.553, 9.439], [2.011, 7.358, 9.445], [-1.112, 8.718, 10.58], [-4.314, 4.554, 11.516], [0.035, 4.505, 11.609], [-4.027, 10.971, 11.742], [-6.304, 8.598, 11.856], [-2.294, 1.963, 12.014], [-2.267, 7.11, 12.291], [-6.207, 6.138, 12.531], [-2.188, 4.531, 12.515], [2.06, 5.272, 12.512], [-2.237, 9.684, 12.577], [-0.206, 0.663, 13.507], [-0.202, 5.782, 13.554], [-0.312, 3.181, 13.576], [-0.261, 8.33, 13.655], [-4.464, 7.42, 13.696], [-4.49, 9.845, 13.692], [-4.39, 4.928, 13.762], [-6.682, 7.742, 14.613], [1.72, 6.892, 14.622], [-2.446, 6.018, 14.763], [-2.518, 8.544, 14.772], [-2.499, 3.488, 14.784], [-6.672, 5.168, 14.796], [1.645, 4.332, 14.79], [-0.535, 2.058, 15.758], [3.594, 5.448, 15.795], [-0.515, 7.117, 15.8], [-0.572, 4.6, 15.809], [-4.728, 6.275, 15.865], [-4.752, 3.732, 15.87], [-4.761, 8.798, 15.87], [1.365, 5.722, 16.885], [-2.788, 2.318, 16.917], [-2.814, 4.856, 16.929], [-2.825, 9.923, 16.939], [-2.786, 7.386, 16.925], [-6.984, 6.564, 16.878], [1.351, 3.164, 16.919], [-0.877, 0.913, 17.976], [-0.883, 3.427, 18.0], [-0.879, 5.959, 18.004], [-5.062, 5.104, 18.04], [-0.874, 8.475, 18.028], [-5.056, 7.635, 18.026], [-5.067, 10.182, 18.007], [1.046, 2.008, 19.079], [1.039, 4.551, 19.07], [1.045, 7.07, 19.088], [-3.123, 6.232, 19.091], [-3.132, 3.697, 19.094], [-3.123, 8.76, 19.085], [-7.304, 5.401, 19.076], [-5.363, 9.011, 20.194], [2.962, 5.646, 20.153], [-1.207, 2.258, 20.199], [-1.206, 7.319, 20.222], [-1.211, 4.787, 20.178], [-5.372, 3.936, 20.228], [-5.379, 6.474, 20.206]]}, "structure_relaxed_in_r2scan": {"lattice_angstrom": [[4.174, 5.904, 0.0], [-8.349, 5.904, 0.0], [2.151, 1.421, 36.463]], "species": ["Cu", "Cu", "Cu", "Cu", "Cu", "Cu", "Cu", "Cu", "Cu", "Cu", "Cu", "Cu", "Cu", "Cu", "Cu", "Cu", "Cu", "Cu", "Cu", "Cu", "Cu", "Cu", "Cu", "Cu", "Cu", "Cu", "Cu", "Cu", "P", "P", "P", "Cu", "P", "P", "P", "In", "In", "In", "In", "In", "In", "P", "P", "P", "In", "In", "In", "P", "P", "P", "In", "In", "In", "P", "P", "P", "In", "In", "In", "P", "P", "P", "In", "In", "In", "P", "P", "P", "In", "In", "In", "P", "P", "P", "In", "In", "In", "P", "P", "P", "P", "In", "In", "P", "In", "P", "P", "In", "In", "In", "P", "P", "Cu", "P", "P", "P", "In", "In", "In", "Cu", "Cu", "Cu", "Cu", "Cu", "Cu", "Cu", "Cu", "Cu", "Cu", "Cu", "Cu", "Cu", "Cu", "Cu", "Cu", "Cu", "Cu", "Cu", "Cu", "Cu", "Cu", "Cu", "Cu", "Cu", "Cu", "Cu", "Cu", "Cu", "Cu", "Cu", "Cu", "Cu", "Cu", "Cu", "Cu", "Cu", "Cu", "Cu", "Cu", "Cu", "Cu", "Cu", "Cu", "Cu", "Cu", "Cu", "Cu", "Cu", "Cu", "Cu", "Cu", "Cu"], "cartesian_positions_angstrom": [[-1.43, 1.935, -15.228], [-5.604, 8.707, -15.223], [-1.472, 9.578, -15.189], [-1.485, 4.478, -15.194], [-1.456, 7.004, -15.158], [-5.613, 6.176, -15.18], [2.712, 5.307, -15.184], [0.506, 3.066, -14.111], [0.483, 8.091, -14.106], [-7.872, 6.392, -14.069], [0.414, 5.53, -14.072], [-3.751, 4.703, -14.054], [-3.714, 9.806, -14.028], [-3.69, 7.234, -14.006], [2.378, 6.575, -13.097], [-1.725, 3.305, -13.084], [-5.909, 7.638, -13.077], [-1.715, 8.5, -13.05], [-1.858, 5.776, -12.966], [2.424, 4.145, -12.949], [-5.936, 5.067, -12.924], [0.118, 1.904, -11.955], [0.11, 4.452, -11.852], [0.034, 6.955, -11.862], [-3.938, 8.658, -11.848], [-3.865, 3.616, -11.82], [-4.021, 11.15, -11.695], [-4.155, 6.089, -11.459], [-2.132, 1.966, -11.269], [-2.168, 7.239, -11.218], [-6.417, 6.682, -11.138], [2.01, 5.587, -10.742], [-4.382, 10.236, -9.583], [-4.182, 4.606, -9.575], [0.231, 4.484, -9.497], [-6.319, 8.572, -9.29], [-2.067, 8.992, -9.308], [-2.026, 3.293, -9.108], [-4.236, 11.687, -7.401], [0.053, 5.93, -7.347], [-4.158, 5.9, -7.334], [-2.072, 7.39, -7.301], [-2.042, 1.508, -7.286], [-6.309, 7.23, -7.18], [-2.087, 8.855, -5.218], [-6.262, 8.855, -5.218], [-2.087, 2.952, -5.218], [-4.174, 4.428, -5.218], [-4.174, 10.331, -5.218], [0.0, 4.428, -5.218], [-4.174, 5.904, -3.131], [-4.174, 11.807, -3.131], [0.0, 5.904, -3.131], [-2.087, 7.38, -3.131], [-6.262, 7.38, -3.131], [2.087, 7.38, -3.131], [-2.087, 8.855, -1.044], [-6.262, 8.855, -1.044], [-2.087, 2.952, -1.044], [-4.174, 4.428, -1.044], [-4.174, 10.331, -1.044], [0.0, 4.428, -1.044], [-4.174, 5.904, 1.044], [-8.349, 5.904, 1.044], [0.0, 5.904, 1.044], [-2.087, 7.38, 1.044], [-6.262, 7.38, 1.044], [2.087, 7.38, 1.044], [-2.087, 8.855, 3.131], [-6.262, 8.855, 3.131], [-2.087, 2.952, 3.131], [-4.174, 4.428, 3.131], [-4.174, 10.331, 3.131], [0.0, 4.428, 3.131], [-4.174, 5.904, 5.218], [-8.349, 5.904, 5.218], [0.0, 5.904, 5.218], [-2.087, 7.38, 5.218], [-6.262, 7.38, 5.218], [2.087, 7.38, 5.218], [-0.012, 4.344, 7.227], [-6.227, 8.883, 7.274], [-2.083, 8.846, 7.302], [-4.196, 4.445, 7.308], [-2.138, 2.933, 7.34], [-4.146, 10.357, 7.327], [-2.051, 7.229, 9.305], [0.032, 5.744, 9.316], [0.001, 0.113, 9.35], [-4.291, 5.966, 9.364], [-6.277, 7.547, 9.429], [2.012, 7.366, 9.449], [-1.071, 8.682, 10.623], [-4.312, 4.553, 11.51], [0.041, 4.504, 11.604], [-4.033, 10.99, 11.752], [-6.312, 8.6, 11.854], [-2.287, 1.97, 12.024], [-2.284, 7.115, 12.348], [-6.218, 6.16, 12.563], [-2.185, 4.532, 12.528], [2.068, 5.271, 12.526], [-2.228, 9.705, 12.581], [-0.2, 0.663, 13.525], [-0.199, 5.78, 13.563], [-0.305, 3.194, 13.577], [-0.254, 8.352, 13.653], [-4.469, 7.434, 13.725], [-4.472, 9.848, 13.687], [-4.382, 4.949, 13.76], [-6.679, 7.738, 14.643], [1.721, 6.882, 14.639], [-2.439, 6.001, 14.797], [-2.51, 8.555, 14.788], [-2.496, 3.484, 14.794], [-6.666, 5.162, 14.8], [1.651, 4.324, 14.793], [-0.537, 2.057, 15.764], [3.598, 5.443, 15.798], [-0.508, 7.126, 15.806], [-0.565, 4.59, 15.822], [-4.729, 6.281, 15.882], [-4.75, 3.734, 15.874], [-4.761, 8.809, 15.876], [1.365, 5.721, 16.891], [-2.785, 2.319, 16.933], [-2.819, 4.844, 16.951], [-2.828, 9.921, 16.953], [-2.788, 7.384, 16.931], [-6.987, 6.556, 16.885], [1.352, 3.158, 16.93], [-0.884, 0.906, 17.983], [-0.89, 3.419, 18.01], [-0.883, 5.958, 18.005], [-5.067, 5.103, 18.048], [-0.886, 8.476, 18.03], [-5.069, 7.637, 18.036], [-5.074, 10.18, 18.016], [1.03, 2.001, 19.091], [1.03, 4.541, 19.079], [1.032, 7.063, 19.098], [-3.132, 6.231, 19.102], [-3.154, 3.683, 19.124], [-3.143, 8.755, 19.093], [-7.312, 5.395, 19.091], [-5.382, 9.0, 20.205], [2.947, 5.637, 20.17], [-1.229, 2.25, 20.206], [-1.222, 7.314, 20.223], [-1.227, 4.777, 20.183], [-5.393, 3.925, 20.241], [-5.394, 6.468, 20.22]]}}, {"contact_face": "(110)", "contact_strains_percent": [-0.5, -0.5], "area_angstrom2": 98.6, "formula": "Cu107In52P52", "electron_barrier_eV": 0.3, "hole_barrier_eV": 1.04, "interface_energy_J_per_m2": 1.09, "k_mesh": [4, 2, 1], "largest_force_eV_per_angstrom": 0.039, "relaxation_settled": true, "thickest_mixed_layer_angstrom": 0.8, "contact_atoms": 107, "contact_atoms_over_3.6_angstrom_from_the_semiconductors": 61, "structure_from_the_learned_potential": {"lattice_angstrom": [[8.349, 0.0, 0.0], [0.0, 11.807, 0.0], [0.121, 4.111, 39.31]], "species": ["Cu", "Cu", "Cu", "Cu", "Cu", "Cu", "Cu", "Cu", "Cu", "Cu", "Cu", "Cu", "Cu", "Cu", "Cu", "Cu", "Cu", "Cu", "Cu", "Cu", "Cu", "Cu", "Cu", "Cu", "Cu", "Cu", "Cu", "Cu", "Cu", "Cu", "Cu", "In", "In", "P", "Cu", "P", "Cu", "In", "In", "P", "P", "P", "P", "In", "In", "P", "In", "P", "In", "P", "In", "In", "P", "P", "In", "In", "P", "P", "P", "In", "In", "P", "In", "P", "In", "In", "In", "In", "In", "P", "P", "P", "P", "In", "In", "In", "In", "P", "P", "P", "P", "In", "In", "In", "In", "P", "P", "P", "P", "In", "In", "In", "In", "P", "P", "P", "P", "In", "In", "In", "In", "P", "P", "P", "P", "In", "In", "In", "In", "P", "P", "P", "P", "In", "In", "P", "P", "In", "P", "P", "In", "P", "P", "In", "In", "In", "P", "In", "P", "In", "In", "P", "P", "In", "P", "In", "P", "Cu", "Cu", "Cu", "Cu", "Cu", "Cu", "Cu", "Cu", "Cu", "Cu", "Cu", "Cu", "Cu", "Cu", "Cu", "Cu", "Cu", "Cu", "Cu", "Cu", "Cu", "Cu", "Cu", "Cu", "Cu", "Cu", "Cu", "Cu", "Cu", "Cu", "Cu", "Cu", "Cu", "Cu", "Cu", "Cu", "Cu", "Cu", "Cu", "Cu", "Cu", "Cu", "Cu", "Cu", "Cu", "Cu", "Cu", "Cu", "Cu", "Cu", "Cu", "Cu", "Cu", "Cu", "Cu", "Cu", "Cu", "Cu", "Cu", "Cu", "Cu", "Cu", "Cu", "Cu", "Cu", "Cu", "Cu", "Cu", "Cu", "Cu", "Cu", "Cu", "Cu", "Cu"], "cartesian_positions_angstrom": [[5.318, 7.051, -17.703], [0.721, 9.147, -17.704], [4.499, 11.31, -17.72], [3.772, 3.788, -17.695], [2.23, 0.571, -17.712], [8.327, 1.687, -17.679], [6.778, 10.24, -17.681], [6.046, 2.743, -17.685], [3.062, 8.104, -17.669], [7.604, 5.986, -17.642], [1.491, 4.901, -17.578], [5.727, 4.855, -16.515], [6.394, 0.619, -16.502], [0.306, 11.239, -16.492], [3.421, 5.933, -16.425], [2.606, 10.205, -16.462], [4.108, 1.624, -16.451], [4.935, 9.187, -16.403], [1.876, 2.729, -16.365], [7.181, 8.146, -16.36], [1.219, 7.139, -16.334], [7.943, 3.763, -16.254], [5.312, 6.926, -15.227], [4.498, 11.396, -15.229], [8.274, 1.481, -15.186], [2.212, 0.504, -15.193], [7.72, 6.067, -15.156], [3.919, 3.63, -15.152], [0.671, 9.2, -15.031], [1.702, 4.972, -14.962], [6.779, 10.495, -14.959], [3.147, 8.483, -14.407], [5.819, 1.972, -14.224], [0.459, 11.289, -14.049], [6.036, 4.626, -14.072], [3.922, 5.559, -13.992], [1.078, 7.089, -13.672], [1.861, 2.663, -13.627], [6.892, 8.256, -13.552], [8.255, 4.566, -13.483], [4.905, 10.137, -13.446], [6.27, 1.534, -11.629], [2.031, 7.459, -11.562], [0.034, 0.1, -11.544], [4.301, 11.73, -11.468], [2.217, 1.465, -11.422], [4.134, 6.046, -11.419], [6.35, 7.309, -11.278], [0.073, 5.831, -11.222], [8.332, 10.41, -9.458], [6.251, 2.936, -9.463], [2.028, 8.891, -9.447], [4.202, 4.452, -9.424], [4.15, 10.319, -9.363], [2.17, 2.927, -9.342], [6.269, 8.921, -9.337], [0.045, 4.306, -9.255], [2.088, 7.404, -7.345], [6.254, 1.486, -7.339], [8.344, 11.822, -7.307], [4.18, 5.919, -7.303], [6.276, 7.387, -7.297], [4.186, 11.802, -7.287], [2.106, 1.453, -7.279], [0.014, 5.918, -7.269], [2.087, 2.952, -5.218], [2.087, 8.855, -5.218], [6.262, 2.952, -5.218], [6.262, 8.855, -5.218], [0.0, 10.331, -5.218], [0.0, 4.428, -5.218], [4.174, 10.331, -5.218], [4.174, 4.428, -5.218], [4.174, 5.904, -3.131], [4.174, 0.0, -3.131], [0.0, 5.904, -3.131], [0.0, 0.0, -3.131], [2.087, 1.476, -3.131], [2.087, 7.38, -3.131], [6.262, 1.476, -3.131], [6.262, 7.38, -3.131], [6.262, 8.855, -1.044], [6.262, 2.952, -1.044], [2.087, 8.855, -1.044], [2.087, 2.952, -1.044], [4.174, 4.428, -1.044], [4.174, 10.331, -1.044], [0.0, 4.428, -1.044], [0.0, 10.331, -1.044], [0.0, 0.0, 1.044], [0.0, 5.904, 1.044], [4.174, 0.0, 1.044], [4.174, 5.904, 1.044], [6.262, 7.38, 1.044], [6.262, 1.476, 1.044], [2.087, 7.38, 1.044], [2.087, 1.476, 1.044], [2.087, 2.952, 3.131], [2.087, 8.855, 3.131], [6.262, 2.952, 3.131], [6.262, 8.855, 3.131], [0.0, 10.331, 3.131], [0.0, 4.428, 3.131], [4.174, 10.331, 3.131], [4.174, 4.428, 3.131], [4.174, 5.904, 5.218], [4.174, 0.0, 5.218], [0.0, 5.904, 5.218], [0.0, 0.0, 5.218], [2.087, 1.476, 5.218], [2.087, 7.38, 5.218], [6.262, 1.476, 5.218], [6.262, 7.38, 5.218], [6.284, 3.024, 7.221], [2.138, 8.904, 7.224], [0.005, 10.271, 7.277], [4.134, 4.38, 7.288], [6.213, 8.863, 7.3], [0.019, 4.468, 7.358], [4.188, 10.393, 7.366], [2.06, 2.885, 7.375], [6.399, 1.424, 9.165], [2.118, 7.381, 9.237], [8.257, 6.101, 9.329], [4.146, 5.791, 9.402], [0.036, 11.66, 9.405], [6.09, 7.433, 9.414], [4.244, 0.064, 9.485], [2.077, 1.416, 9.519], [1.978, 8.868, 11.263], [6.501, 2.492, 11.419], [4.418, 4.16, 11.445], [7.894, 10.11, 11.543], [5.588, 8.416, 11.799], [0.204, 5.635, 11.835], [2.544, 2.305, 11.954], [4.744, 0.255, 12.121], [8.101, 7.878, 12.715], [6.503, 4.814, 12.704], [3.684, 10.103, 12.694], [7.206, 0.29, 12.724], [1.28, 11.116, 12.738], [0.358, 3.578, 12.785], [4.26, 5.883, 12.821], [1.963, 6.737, 12.871], [3.171, 0.47, 13.869], [0.853, 1.473, 13.932], [3.905, 7.973, 13.948], [4.633, 3.624, 13.967], [2.338, 4.603, 13.989], [7.703, 10.012, 13.999], [1.683, 8.989, 14.038], [6.176, 6.934, 14.037], [6.911, 2.495, 14.051], [5.43, 11.126, 14.111], [0.034, 5.76, 14.155], [1.282, 11.171, 15.252], [2.743, 2.524, 15.24], [4.257, 5.798, 15.274], [6.507, 4.677, 15.296], [7.333, 0.386, 15.286], [3.527, 10.09, 15.292], [8.098, 7.943, 15.316], [5.804, 9.014, 15.304], [5.02, 1.493, 15.293], [2.014, 6.838, 15.324], [0.458, 3.597, 15.33], [5.424, 11.148, 16.57], [6.917, 2.536, 16.564], [4.624, 3.621, 16.507], [6.182, 6.848, 16.55], [7.714, 10.08, 16.535], [0.857, 1.468, 16.536], [0.093, 5.777, 16.595], [1.635, 9.011, 16.571], [3.14, 0.414, 16.523], [2.365, 4.69, 16.534], [3.91, 7.943, 16.535], [7.315, 0.404, 17.827], [0.469, 3.62, 17.84], [6.54, 4.692, 17.822], [8.083, 7.939, 17.86], [1.245, 11.137, 17.823], [2.739, 2.55, 17.807], [2.007, 6.859, 17.833], [3.52, 10.076, 17.84], [5.022, 1.478, 17.826], [4.274, 5.778, 17.799], [5.812, 8.998, 17.827], [0.851, 1.466, 19.079], [2.37, 4.708, 19.08], [0.101, 5.79, 19.106], [1.625, 8.998, 19.136], [3.13, 0.402, 19.081], [4.636, 3.625, 19.058], [3.902, 7.93, 19.079], [5.416, 11.143, 19.087], [6.919, 2.548, 19.094], [6.183, 6.852, 19.086], [7.707, 10.079, 19.109], [2.734, 2.538, 20.331], [4.273, 5.774, 20.333], [1.999, 6.861, 20.383], [3.523, 10.067, 20.39], [5.025, 1.485, 20.345], [6.54, 4.701, 20.337], [5.802, 9.004, 20.341], [7.315, 0.407, 20.362], [0.46, 3.626, 20.352], [8.077, 7.947, 20.436], [1.262, 11.135, 20.398]]}, "structure_relaxed_in_r2scan": {"lattice_angstrom": [[8.349, 0.0, 0.0], [0.0, 11.807, 0.0], [0.114, 4.127, 39.322]], "species": ["Cu", "Cu", "Cu", "Cu", "Cu", "Cu", "Cu", "Cu", "Cu", "Cu", "Cu", "Cu", "Cu", "Cu", "Cu", "Cu", "Cu", "Cu", "Cu", "Cu", "Cu", "Cu", "Cu", "Cu", "Cu", "Cu", "Cu", "Cu", "Cu", "Cu", "Cu", "In", "In", "P", "Cu", "P", "Cu", "In", "In", "P", "P", "P", "P", "In", "In", "P", "In", "P", "In", "P", "In", "In", "P", "P", "In", "In", "P", "P", "P", "In", "In", "P", "In", "P", "In", "In", "In", "In", "In", "P", "P", "P", "P", "In", "In", "In", "In", "P", "P", "P", "P", "In", "In", "In", "In", "P", "P", "P", "P", "In", "In", "In", "In", "P", "P", "P", "P", "In", "In", "In", "In", "P", "P", "P", "P", "In", "In", "In", "In", "P", "P", "P", "P", "In", "In", "P", "P", "In", "P", "P", "In", "P", "P", "In", "In", "In", "P", "In", "P", "In", "In", "P", "P", "In", "P", "In", "P", "Cu", "Cu", "Cu", "Cu", "Cu", "Cu", "Cu", "Cu", "Cu", "Cu", "Cu", "Cu", "Cu", "Cu", "Cu", "Cu", "Cu", "Cu", "Cu", "Cu", "Cu", "Cu", "Cu", "Cu", "Cu", "Cu", "Cu", "Cu", "Cu", "Cu", "Cu", "Cu", "Cu", "Cu", "Cu", "Cu", "Cu", "Cu", "Cu", "Cu", "Cu", "Cu", "Cu", "Cu", "Cu", "Cu", "Cu", "Cu", "Cu", "Cu", "Cu", "Cu", "Cu", "Cu", "Cu", "Cu", "Cu", "Cu", "Cu", "Cu", "Cu", "Cu", "Cu", "Cu", "Cu", "Cu", "Cu", "Cu", "Cu", "Cu", "Cu", "Cu", "Cu", "Cu"], "cartesian_positions_angstrom": [[5.318, 7.019, -17.72], [0.73, 9.132, -17.726], [4.514, 11.31, -17.741], [3.772, 3.778, -17.715], [2.235, 0.563, -17.728], [8.337, 1.66, -17.697], [6.783, 10.233, -17.695], [6.049, 2.726, -17.707], [3.065, 8.096, -17.68], [7.604, 5.958, -17.659], [1.484, 4.89, -17.587], [5.721, 4.829, -16.522], [6.414, 0.606, -16.502], [0.322, 11.212, -16.518], [3.42, 5.919, -16.452], [2.617, 10.211, -16.49], [4.117, 1.63, -16.461], [4.944, 9.17, -16.438], [1.866, 2.724, -16.369], [7.182, 8.141, -16.384], [1.217, 7.128, -16.343], [7.934, 3.718, -16.282], [5.311, 6.899, -15.251], [4.514, 11.379, -15.264], [8.3, 1.423, -15.192], [2.238, 0.494, -15.193], [7.713, 6.052, -15.183], [3.899, 3.649, -15.163], [0.67, 9.179, -15.041], [1.687, 4.98, -14.985], [6.805, 10.512, -14.95], [3.173, 8.453, -14.488], [5.834, 2.02, -14.274], [0.516, 11.233, -14.047], [6.03, 4.656, -14.068], [3.905, 5.549, -13.985], [1.088, 7.076, -13.678], [1.799, 2.691, -13.646], [6.837, 8.258, -13.572], [8.253, 4.645, -13.448], [4.882, 10.158, -13.45], [6.269, 1.544, -11.657], [2.01, 7.469, -11.559], [0.033, 0.106, -11.559], [4.301, 11.744, -11.48], [2.205, 1.48, -11.446], [4.113, 6.05, -11.416], [6.332, 7.318, -11.27], [0.06, 5.863, -11.177], [8.325, 10.416, -9.458], [6.244, 2.923, -9.484], [2.023, 8.899, -9.449], [4.198, 4.45, -9.422], [4.141, 10.333, -9.364], [2.165, 2.924, -9.351], [6.259, 8.932, -9.338], [0.032, 4.297, -9.241], [2.089, 7.405, -7.34], [6.248, 1.49, -7.336], [8.34, 11.826, -7.314], [4.181, 5.918, -7.312], [6.274, 7.39, -7.294], [4.182, 11.806, -7.29], [2.103, 1.456, -7.273], [0.013, 5.919, -7.272], [2.087, 2.952, -5.218], [2.087, 8.855, -5.218], [6.262, 2.952, -5.218], [6.262, 8.855, -5.218], [0.0, 10.331, -5.218], [0.0, 4.428, -5.218], [4.174, 10.331, -5.218], [4.174, 4.428, -5.218], [4.174, 5.904, -3.131], [4.174, 0.0, -3.131], [0.0, 5.904, -3.131], [0.0, 0.0, -3.131], [2.087, 1.476, -3.131], [2.087, 7.38, -3.131], [6.262, 1.476, -3.131], [6.262, 7.38, -3.131], [6.262, 8.855, -1.044], [6.262, 2.952, -1.044], [2.087, 8.855, -1.044], [2.087, 2.952, -1.044], [4.174, 4.428, -1.044], [4.174, 10.331, -1.044], [0.0, 4.428, -1.044], [0.0, 10.331, -1.044], [0.0, 0.0, 1.044], [0.0, 5.904, 1.044], [4.174, 0.0, 1.044], [4.174, 5.904, 1.044], [6.262, 7.38, 1.044], [6.262, 1.476, 1.044], [2.087, 7.38, 1.044], [2.087, 1.476, 1.044], [2.087, 2.952, 3.131], [2.087, 8.855, 3.131], [6.262, 2.952, 3.131], [6.262, 8.855, 3.131], [0.0, 10.331, 3.131], [0.0, 4.428, 3.131], [4.174, 10.331, 3.131], [4.174, 4.428, 3.131], [4.174, 5.904, 5.218], [4.174, 0.0, 5.218], [0.0, 5.904, 5.218], [0.0, 0.0, 5.218], [2.087, 1.476, 5.218], [2.087, 7.38, 5.218], [6.262, 1.476, 5.218], [6.262, 7.38, 5.218], [6.292, 3.019, 7.227], [2.152, 8.904, 7.23], [0.014, 10.271, 7.269], [4.142, 4.374, 7.272], [6.218, 8.861, 7.312], [0.026, 4.463, 7.351], [4.196, 10.4, 7.367], [2.068, 2.878, 7.389], [6.401, 1.416, 9.168], [2.117, 7.38, 9.238], [8.256, 6.111, 9.321], [4.162, 5.804, 9.375], [0.057, 11.664, 9.398], [6.095, 7.451, 9.429], [4.247, 0.059, 9.515], [2.093, 1.431, 9.537], [1.985, 8.889, 11.256], [6.519, 2.501, 11.422], [4.462, 4.204, 11.423], [7.895, 10.112, 11.52], [5.585, 8.503, 11.826], [0.233, 5.612, 11.824], [2.598, 2.342, 11.998], [4.775, 0.305, 12.162], [8.113, 7.861, 12.702], [6.511, 4.823, 12.687], [3.645, 10.138, 12.695], [7.193, 0.279, 12.741], [1.239, 11.127, 12.744], [0.357, 3.577, 12.786], [4.251, 5.865, 12.859], [1.971, 6.728, 12.859], [3.151, 0.456, 13.896], [0.838, 1.476, 13.95], [3.907, 7.979, 13.955], [4.642, 3.631, 13.996], [2.331, 4.606, 14.01], [7.693, 9.996, 14.011], [1.673, 8.984, 14.04], [6.18, 6.932, 14.03], [6.908, 2.505, 14.063], [5.412, 11.105, 14.121], [0.035, 5.76, 14.15], [1.273, 11.165, 15.257], [2.74, 2.532, 15.237], [4.256, 5.8, 15.291], [6.512, 4.688, 15.299], [7.321, 0.38, 15.3], [3.513, 10.083, 15.302], [8.101, 7.937, 15.311], [5.798, 9.004, 15.308], [5.01, 1.492, 15.28], [2.015, 6.837, 15.317], [0.456, 3.602, 15.344], [5.41, 11.142, 16.578], [6.914, 2.53, 16.561], [4.626, 3.62, 16.527], [6.186, 6.846, 16.561], [7.701, 10.077, 16.546], [0.858, 1.464, 16.543], [0.1, 5.775, 16.602], [1.628, 9.007, 16.576], [3.138, 0.416, 16.532], [2.368, 4.688, 16.544], [3.909, 7.943, 16.548], [7.31, 0.402, 17.835], [0.467, 3.623, 17.841], [6.542, 4.691, 17.831], [8.077, 7.934, 17.861], [1.24, 11.134, 17.826], [2.735, 2.544, 17.808], [2.007, 6.859, 17.835], [3.516, 10.076, 17.842], [5.024, 1.473, 17.825], [4.274, 5.78, 17.806], [5.812, 8.998, 17.838], [0.847, 1.464, 19.073], [2.37, 4.706, 19.072], [0.098, 5.791, 19.102], [1.624, 8.995, 19.129], [3.126, 0.401, 19.082], [4.635, 3.622, 19.058], [3.901, 7.929, 19.074], [5.421, 11.146, 19.089], [6.921, 2.55, 19.081], [6.179, 6.849, 19.085], [7.704, 10.077, 19.11], [2.736, 2.541, 20.327], [4.267, 5.776, 20.329], [2.002, 6.868, 20.378], [3.516, 10.068, 20.382], [5.031, 1.485, 20.341], [6.542, 4.701, 20.344], [5.792, 8.996, 20.342], [7.308, 0.411, 20.369], [0.461, 3.623, 20.341], [8.076, 7.939, 20.418], [1.258, 11.132, 20.394]]}}, {"contact_face": "(100)", "contact_strains_percent": [1.1, -4.7], "area_angstrom2": 73.9, "formula": "Cu83In39P39", "electron_barrier_eV": 0.18, "hole_barrier_eV": 1.15, "interface_energy_J_per_m2": 1.1, "k_mesh": [4, 4, 1], "largest_force_eV_per_angstrom": 0.025, "relaxation_settled": true, "thickest_mixed_layer_angstrom": 0.2, "contact_atoms": 83, "contact_atoms_over_3.6_angstrom_from_the_semiconductors": 56, "structure_from_the_learned_potential": {"lattice_angstrom": [[4.174, 5.904, 0.0], [-8.349, 5.904, 0.0], [-0.776, -1.052, 39.953]], "species": ["Cu", "Cu", "Cu", "Cu", "Cu", "Cu", "Cu", "Cu", "Cu", "Cu", "Cu", "Cu", "Cu", "Cu", "Cu", "Cu", "Cu", "Cu", "Cu", "Cu", "Cu", "Cu", "Cu", "P", "P", "In", "Cu", "P", "In", "In", "P", "In", "In", "In", "P", "P", "P", "In", "P", "P", "In", "In", "P", "In", "In", "In", "P", "P", "In", "In", "In", "P", "P", "P", "In", "In", "In", "P", "P", "P", "In", "In", "In", "P", "P", "P", "In", "In", "In", "P", "P", "P", "In", "In", "In", "P", "P", "P", "In", "In", "In", "P", "P", "P", "In", "In", "P", "P", "In", "P", "P", "P", "In", "In", "P", "In", "In", "In", "P", "In", "P", "P", "Cu", "Cu", "Cu", "Cu", "Cu", "Cu", "Cu", "Cu", "Cu", "Cu", "Cu", "Cu", "Cu", "Cu", "Cu", "Cu", "Cu", "Cu", "Cu", "Cu", "Cu", "Cu", "Cu", "Cu", "Cu", "Cu", "Cu", "Cu", "Cu", "Cu", "Cu", "Cu", "Cu", "Cu", "Cu", "Cu", "Cu", "Cu", "Cu", "Cu", "Cu", "Cu", "Cu", "Cu", "Cu", "Cu", "Cu", "Cu", "Cu", "Cu", "Cu", "Cu", "Cu", "Cu", "Cu", "Cu", "Cu", "Cu", "Cu"], "cartesian_positions_angstrom": [[-5.008, 10.014, -17.44], [-4.668, 7.569, -17.398], [0.975, 3.564, -17.392], [-4.299, 5.093, -17.387], [-2.563, 10.519, -17.396], [-7.066, 7.019, -17.398], [-1.85, 5.561, -17.362], [3.046, 6.521, -17.374], [0.236, 8.498, -17.354], [0.618, 6.013, -17.354], [-1.489, 3.068, -17.342], [-2.221, 8.054, -17.339], [-3.718, 9.052, -15.632], [-0.426, 4.493, -15.577], [-0.002, 2.089, -15.56], [-1.171, 9.633, -15.533], [-3.286, 6.613, -15.537], [-2.886, 3.996, -15.532], [1.674, 7.388, -15.525], [-5.717, 6.241, -15.508], [-0.852, 7.15, -15.499], [-3.934, 11.487, -15.498], [2.078, 4.797, -15.352], [0.503, 5.947, -14.1], [-4.254, 5.132, -13.998], [-6.366, 8.29, -13.928], [-1.857, 5.506, -13.814], [-4.494, 10.192, -13.678], [-2.331, 8.461, -13.542], [-1.489, 2.836, -13.491], [-6.338, 7.322, -11.529], [-4.197, 11.667, -11.522], [0.075, 6.023, -11.512], [-4.244, 5.865, -11.483], [-1.964, 1.534, -11.354], [-2.121, 7.337, -11.329], [0.058, 4.484, -9.459], [-6.286, 8.802, -9.432], [-4.164, 4.405, -9.403], [-4.201, 10.278, -9.389], [-2.018, 3.02, -9.321], [-2.094, 8.874, -9.29], [-6.275, 7.368, -7.321], [-4.181, 11.791, -7.305], [0.035, 5.904, -7.306], [-4.185, 5.902, -7.3], [-2.065, 1.488, -7.294], [-2.076, 7.343, -7.276], [-2.087, 8.855, -5.218], [-6.262, 8.855, -5.218], [-2.087, 2.952, -5.218], [-4.174, 4.428, -5.218], [-4.174, 10.331, -5.218], [0.0, 4.428, -5.218], [-4.174, 5.904, -3.131], [-4.174, 11.807, -3.131], [0.0, 5.904, -3.131], [-2.087, 7.38, -3.131], [-6.262, 7.38, -3.131], [2.087, 7.38, -3.131], [-2.087, 8.855, -1.044], [-6.262, 8.855, -1.044], [-2.087, 2.952, -1.044], [-4.174, 4.428, -1.044], [-4.174, 10.331, -1.044], [0.0, 4.428, -1.044], [-4.174, 5.904, 1.044], [-8.349, 5.904, 1.044], [0.0, 5.904, 1.044], [-2.087, 7.38, 1.044], [-6.262, 7.38, 1.044], [2.087, 7.38, 1.044], [-2.087, 8.855, 3.131], [-6.262, 8.855, 3.131], [-2.087, 2.952, 3.131], [-4.174, 4.428, 3.131], [-4.174, 10.331, 3.131], [0.0, 4.428, 3.131], [-4.174, 5.904, 5.218], [-8.349, 5.904, 5.218], [0.0, 5.904, 5.218], [-2.087, 7.38, 5.218], [-6.262, 7.38, 5.218], [2.087, 7.38, 5.218], [-6.207, 8.947, 7.217], [-2.121, 2.974, 7.249], [-4.222, 4.387, 7.298], [-0.016, 4.407, 7.32], [-2.128, 8.809, 7.336], [-4.125, 10.405, 7.38], [2.027, 7.279, 9.229], [-6.14, 7.477, 9.26], [-4.222, 5.767, 9.434], [-0.094, 5.817, 9.437], [-2.177, 7.299, 9.421], [0.086, 0.151, 9.449], [-2.375, 2.497, 11.422], [-5.782, 8.733, 11.428], [-4.55, 4.247, 11.557], [-2.235, 8.247, 11.817], [-0.23, 5.003, 11.902], [-7.874, 5.92, 12.004], [-6.329, 4.754, 13.232], [0.827, 6.506, 13.344], [-4.724, 10.358, 13.36], [-0.942, 1.137, 13.366], [-3.995, 5.523, 13.383], [-1.62, 6.165, 13.376], [1.205, 3.983, 13.369], [-6.75, 7.347, 13.42], [-4.229, 7.953, 13.438], [-1.277, 3.623, 13.444], [-3.828, 3.05, 13.483], [-2.31, 2.069, 15.188], [-5.751, 8.921, 15.188], [-7.823, 5.943, 15.206], [2.239, 5.493, 15.211], [0.153, 2.532, 15.224], [-5.379, 6.458, 15.246], [-3.288, 9.417, 15.246], [-2.965, 6.957, 15.265], [-0.205, 5.025, 15.246], [-0.569, 7.489, 15.258], [-2.652, 4.542, 15.273], [-5.084, 4.035, 15.307], [-4.019, 5.495, 17.123], [-1.936, 8.439, 17.099], [-4.364, 7.956, 17.073], [-6.8, 7.458, 17.047], [-6.462, 5.007, 17.088], [-4.72, 10.408, 17.051], [1.198, 4.016, 17.047], [-1.242, 3.522, 17.06], [-0.893, 1.063, 17.028], [0.852, 6.483, 17.062], [-1.581, 5.99, 17.093], [-3.668, 3.032, 17.092], [-5.412, 6.482, 18.908], [-3.324, 9.431, 18.907], [-5.767, 8.939, 18.88], [0.149, 2.542, 18.883], [-7.855, 5.99, 18.886], [2.236, 5.497, 18.884], [-0.195, 5.001, 18.906], [-2.619, 4.504, 18.928], [-2.275, 2.044, 18.906], [-0.533, 7.456, 18.93], [-2.968, 6.966, 18.934], [-5.061, 4.014, 18.926], [-6.812, 7.46, 20.714], [-4.723, 10.418, 20.698], [1.192, 4.022, 20.716], [-1.233, 3.514, 20.754], [-0.888, 1.063, 20.734], [0.86, 6.469, 20.759], [-1.578, 5.978, 20.784], [-4.015, 5.499, 20.756], [-3.662, 3.024, 20.764], [-1.932, 8.443, 20.757], [-4.369, 7.963, 20.73], [-6.455, 5.009, 20.726]]}, "structure_relaxed_in_r2scan": {"lattice_angstrom": [[4.174, 5.904, 0.0], [-8.349, 5.904, 0.0], [-0.778, -1.065, 39.983]], "species": ["Cu", "Cu", "Cu", "Cu", "Cu", "Cu", "Cu", "Cu", "Cu", "Cu", "Cu", "Cu", "Cu", "Cu", "Cu", "Cu", "Cu", "Cu", "Cu", "Cu", "Cu", "Cu", "Cu", "P", "P", "In", "Cu", "P", "In", "In", "P", "In", "In", "In", "P", "P", "P", "In", "P", "P", "In", "In", "P", "In", "In", "In", "P", "P", "In", "In", "In", "P", "P", "P", "In", "In", "In", "P", "P", "P", "In", "In", "In", "P", "P", "P", "In", "In", "In", "P", "P", "P", "In", "In", "In", "P", "P", "P", "In", "In", "In", "P", "P", "P", "In", "In", "P", "P", "In", "P", "P", "P", "In", "In", "P", "In", "In", "In", "P", "In", "P", "P", "Cu", "Cu", "Cu", "Cu", "Cu", "Cu", "Cu", "Cu", "Cu", "Cu", "Cu", "Cu", "Cu", "Cu", "Cu", "Cu", "Cu", "Cu", "Cu", "Cu", "Cu", "Cu", "Cu", "Cu", "Cu", "Cu", "Cu", "Cu", "Cu", "Cu", "Cu", "Cu", "Cu", "Cu", "Cu", "Cu", "Cu", "Cu", "Cu", "Cu", "Cu", "Cu", "Cu", "Cu", "Cu", "Cu", "Cu", "Cu", "Cu", "Cu", "Cu", "Cu", "Cu", "Cu", "Cu", "Cu", "Cu", "Cu", "Cu"], "cartesian_positions_angstrom": [[-5.009, 10.02, -17.438], [-4.677, 7.576, -17.42], [0.98, 3.57, -17.409], [-4.296, 5.097, -17.396], [-2.562, 10.523, -17.404], [-7.073, 7.024, -17.419], [-1.851, 5.562, -17.372], [3.036, 6.518, -17.386], [0.23, 8.498, -17.374], [0.614, 6.01, -17.378], [-1.496, 3.072, -17.375], [-2.234, 8.059, -17.356], [-3.726, 9.046, -15.637], [-0.421, 4.482, -15.598], [-0.02, 2.077, -15.589], [-1.182, 9.628, -15.537], [-3.298, 6.621, -15.552], [-2.903, 3.985, -15.553], [1.665, 7.378, -15.545], [-5.714, 6.235, -15.536], [-0.855, 7.151, -15.517], [-3.932, 11.496, -15.502], [2.062, 4.827, -15.366], [0.455, 5.949, -14.098], [-4.266, 5.132, -14.005], [-6.388, 8.276, -13.941], [-1.884, 5.489, -13.86], [-4.5, 10.17, -13.706], [-2.332, 8.438, -13.549], [-1.5, 2.828, -13.51], [-6.335, 7.318, -11.511], [-4.185, 11.649, -11.536], [0.098, 6.051, -11.515], [-4.252, 5.856, -11.49], [-1.935, 1.534, -11.356], [-2.124, 7.337, -11.316], [0.067, 4.498, -9.45], [-6.287, 8.798, -9.432], [-4.16, 4.396, -9.396], [-4.2, 10.276, -9.382], [-2.002, 3.022, -9.33], [-2.094, 8.87, -9.289], [-6.272, 7.37, -7.311], [-4.179, 11.791, -7.317], [0.039, 5.91, -7.313], [-4.183, 5.898, -7.315], [-2.06, 1.497, -7.29], [-2.075, 7.347, -7.264], [-2.087, 8.855, -5.218], [-6.262, 8.855, -5.218], [-2.087, 2.952, -5.218], [-4.174, 4.428, -5.218], [-4.174, 10.331, -5.218], [0.0, 4.428, -5.218], [-4.174, 5.904, -3.131], [-4.174, 11.807, -3.131], [0.0, 5.904, -3.131], [-2.087, 7.38, -3.131], [-6.262, 7.38, -3.131], [2.087, 7.38, -3.131], [-2.087, 8.855, -1.044], [-6.262, 8.855, -1.044], [-2.087, 2.952, -1.044], [-4.174, 4.428, -1.044], [-4.174, 10.331, -1.044], [0.0, 4.428, -1.044], [-4.174, 5.904, 1.044], [-8.349, 5.904, 1.044], [0.0, 5.904, 1.044], [-2.087, 7.38, 1.044], [-6.262, 7.38, 1.044], [2.087, 7.38, 1.044], [-2.087, 8.855, 3.131], [-6.262, 8.855, 3.131], [-2.087, 2.952, 3.131], [-4.174, 4.428, 3.131], [-4.174, 10.331, 3.131], [0.0, 4.428, 3.131], [-4.174, 5.904, 5.218], [-8.349, 5.904, 5.218], [0.0, 5.904, 5.218], [-2.087, 7.38, 5.218], [-6.262, 7.38, 5.218], [2.087, 7.38, 5.218], [-6.194, 8.948, 7.222], [-2.113, 2.979, 7.25], [-4.218, 4.385, 7.284], [-0.005, 4.407, 7.306], [-2.125, 8.804, 7.342], [-4.116, 10.413, 7.373], [2.031, 7.293, 9.221], [-6.123, 7.471, 9.252], [-4.208, 5.753, 9.437], [-0.086, 5.815, 9.441], [-2.164, 7.294, 9.405], [0.097, 0.17, 9.447], [-2.369, 2.473, 11.438], [-5.793, 8.721, 11.429], [-4.544, 4.249, 11.57], [-2.239, 8.254, 11.822], [-0.217, 5.016, 11.913], [-7.91, 5.947, 12.0], [-6.339, 4.795, 13.237], [0.828, 6.516, 13.355], [-4.704, 10.357, 13.356], [-0.945, 1.145, 13.373], [-3.993, 5.539, 13.383], [-1.617, 6.159, 13.386], [1.205, 3.984, 13.372], [-6.753, 7.353, 13.431], [-4.232, 7.951, 13.449], [-1.274, 3.629, 13.437], [-3.841, 3.052, 13.478], [-2.32, 2.075, 15.194], [-5.743, 8.923, 15.204], [-7.817, 5.935, 15.212], [2.249, 5.493, 15.216], [0.153, 2.531, 15.23], [-5.381, 6.458, 15.249], [-3.279, 9.422, 15.248], [-2.968, 6.961, 15.272], [-0.199, 5.03, 15.246], [-0.574, 7.492, 15.266], [-2.651, 4.543, 15.267], [-5.086, 4.036, 15.298], [-4.014, 5.491, 17.125], [-1.936, 8.439, 17.112], [-4.358, 7.952, 17.079], [-6.804, 7.455, 17.052], [-6.45, 5.007, 17.092], [-4.72, 10.406, 17.059], [1.194, 4.017, 17.05], [-1.243, 3.525, 17.057], [-0.894, 1.063, 17.03], [0.852, 6.48, 17.064], [-1.583, 5.991, 17.096], [-3.674, 3.036, 17.092], [-5.409, 6.484, 18.914], [-3.325, 9.43, 18.916], [-5.766, 8.934, 18.882], [0.146, 2.539, 18.884], [-7.862, 5.987, 18.884], [2.238, 5.492, 18.894], [-0.198, 5.0, 18.91], [-2.62, 4.502, 18.931], [-2.273, 2.039, 18.907], [-0.535, 7.452, 18.942], [-2.971, 6.962, 18.951], [-5.064, 4.012, 18.942], [-6.816, 7.459, 20.718], [-4.725, 10.413, 20.714], [1.193, 4.014, 20.729], [-1.236, 3.505, 20.756], [-0.891, 1.057, 20.748], [0.854, 6.46, 20.763], [-1.581, 5.969, 20.799], [-4.018, 5.488, 20.772], [-3.667, 3.018, 20.772], [-1.936, 8.44, 20.775], [-4.377, 7.964, 20.744], [-6.459, 5.011, 20.738]]}}], "notes_on_the_results": {"notes": ["in cell 2 the two interfaces together are rich in the semiconductor's anions, as the search could choose among a face's endings and add atoms; a real contact with fewer to draw on could have another barrier", "in 1 of its 4 cells the two crystals have mixed, so the interface isn't abrupt: the barrier there is that of the mixed layer found, and not of the contact's own crystal and face, and the interface energy includes the heat of that reaction, as far as this thin cell and short search let it go", "the search could add or remove atoms at the chemical potentials given, as if from a reservoir, and the interface energy includes what that gained; had the two crystals been their only source, with pure elements left over, the same cells would give 1.05 J/m², or less if those elements reacted in turn"]}, "run_times": ["structure search with the learned potential PET-MAD, 8 runs (101 to 233 atoms): 598 to 1,598 s each on 16 vCPUs (AMD EPYC, Intel Xeon).", "r²SCAN relaxation in our DFT code, 3 runs (152 to 161 atoms): 172 to 180 s each on 16 vCPUs (AMD EPYC).", "r²SCAN single point in our DFT code (155 atoms): 2,482 s on 16 vCPUs (AMD EPYC).", "r²SCAN single point in our DFT code (152 atoms): 347 s on 16 vCPUs (AMD EPYC).", "r²SCAN relaxation in our DFT code (211 atoms): 324 s on 60 vCPUs (AMD EPYC).", "r²SCAN single point in our DFT code, 2 runs (161 to 211 atoms): 171 to 177 s each on 60 vCPUs (AMD EPYC)."]}